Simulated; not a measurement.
{"formula": "Y5Sn13", "space_group": "Immm", "property": "electric field gradients and quadrupole couplings", "method": {"name": "r²SCAN", "program": "dft", "known_error": "In our tests on 74 crystals, 83 quadrupole couplings of various elements lay typically 10% from the measured ones, and within 25% four times in five, though small ones can be far off."}, "notes": ["The gradients are for atoms at rest. Vzz is the tensor's principal value of largest size. A site's number counts its element's sites in the structure's order.", "Spin–orbit coupling is left out, which can move the gradients at and beside Sn. In our tests it moved some heavy elements' by next to nothing, and Bi's in Bi₂Se₃ by over half.", "The remaining notes are on the crystal's structure and ground state.", "r²SCAN puts grey tin, the reference for Sn, about 0.1 eV per atom too far below white tin, the metal (against the real difference in Mehl et al., arXiv:2010.07168). So a metal's formation energy can be about 0.1 eV too high for each Sn atom, as our fit to measured intermetallics also finds, with a wide scatter. That changes its energy above the hull only where elemental Sn is a competing phase."], "caution": "Some of these results are doubtful; see the notes after them.", "values": {"sites": {"Y1": {"Vzz_1e21_V_per_m2": null}, "Y2": {"Vzz_1e21_V_per_m2": -1.19, "asymmetry": 0.75}, "Y3": {"Vzz_1e21_V_per_m2": -0.96, "asymmetry": 0.42}, "Sn1": {"Vzz_1e21_V_per_m2": 27.3, "asymmetry": 0.03, "Vzz_axis": "along c"}, "Sn2": {"Vzz_1e21_V_per_m2": 16.7, "asymmetry": 0.95, "Vzz_axis": "along c"}, "Sn3": {"Vzz_1e21_V_per_m2": 10.1, "asymmetry": 0.83, "Vzz_axis": "along a"}, "Sn4": {"Vzz_1e21_V_per_m2": 10.5, "asymmetry": 0.67, "Vzz_axis": "along b"}, "Sn5": {"Vzz_1e21_V_per_m2": -8.59, "asymmetry": 0.09, "Vzz_axis": "along c"}, "Sn6": {"Vzz_1e21_V_per_m2": -15.7, "asymmetry": 0.99}, "Sn7": {"Vzz_1e21_V_per_m2": -8.34, "asymmetry": 0.23, "Vzz_axis": "along c"}}}, "structure": {"cell": {"a": 4.375, "b": 4.42, "c": 49.05}, "sites": [["Y", "2a", 0, 0, 0], ["Y", "4i", 0, 0, 0.3974], ["Y", "4j", 0.5, 0, 0.3279], ["Sn", "2c", 0.5, 0.5, 0], ["Sn", "4i", 0, 0, 0.1164], ["Sn", "4i", 0, 0, 0.2204], ["Sn", "4i", 0, 0, 0.2792], ["Sn", "4j", 0.5, 0, 0.0526], ["Sn", "4j", 0.5, 0, 0.1569], ["Sn", "4j", 0.5, 0, 0.4477]], "relaxed_in": "r²SCAN", "starting_structure": "a guess, made by putting other elements into another crystal's structure, and relaxing or resizing it with learned potentials"}, "ground_state": {"method": "r²SCAN", "program": "dft", "energy_above_hull_meV_per_atom": 12, "magnetic_order": "none"}, "notes_on_the_results": {"notes": ["In 10²¹ V/m², Vzz comes out as −0.36 (asymmetry 0.59) at Y1. That isn't given as a value, since it changes much with the k-points.", "At Sn7, a coarser mesh of k-points changes the gradient by 9%.", "By Löwdin's projections, Sn1's p orbital along the axis of Vzz holds 0.62 electrons, and the two across it 0.93 each on average; Sn2's p orbital along the axis of Vzz holds 0.81 electrons, and the two across it 1.01 each on average; Sn6's p orbital along the axis of Vzz holds 1.10 electrons, and the two across it 0.86 each on average. These counts move charge from anions to cations, so they compare only between sites with like neighbours, and to about 0.03 electron. In our tests such counts followed large changes of a gradient, but not always those of about 10%.", "At Y2 and Y3, a coarser mesh of k-points may change the gradient by up to a quarter, or by 0.04 × 10²¹ V/m² where it is small.", "Where the asymmetry is near 1, Vzz's sign and axis say little."]}, "run_times": {"this_property": ["r²SCAN single point with electric field gradients, 2 runs (18 atoms): 21 s (240 k-points) and 29 s (400 k-points) on 16 vCPUs (AMD EPYC).", "r²SCAN single point (18 atoms, 240 k-points): 29 s on 16 vCPUs (AMD EPYC).", "Together these used 21 vCPU-minutes."]}}